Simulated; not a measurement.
{"formula": "C13H11Cl2N", "space_group": "P-1", "property": "relaxed structure and formation energy", "method": {"name": "r²SCAN+rVV10", "program": "dft", "known_error": "On molecular and organic crystals with hydrogen in our tests, none with a Hubbard U, it put 14 formation energies 0.1 eV per atom below their measured enthalpies, and made volumes 5% too small, on average. Its competing phases and elements may have used any of our builds. Put on one zero, their energies agreed within 0.13 meV per atom in nine of ten, but about one magnetic run in fifty ended in another state."}, "notes": ["The hull is built from a list of measured and predicted phases of these elements, in the same method. Most of those were relaxed by a learned potential and then loosely by DFT, which in a few left the potential's cell as it was.", "The formation energy leaves out zero-point energy, which matters with so much hydrogen.", "The cohesive energy is relative to free atoms, and not to free molecules.", "An organic compound can lie far above the hull and still keep, since its bonds change only over high barriers.", "The groups are judged by their atoms' distances, and leave out bonds to metals.", "A label such as C1 counts that element's sites, in the structure's order.", "The formation energy is relative to graphite, H₂ molecules, N₂ molecules and Cl₂ molecules.", "Our list of phases has no other structure of this formula, so none was compared.", "In a crystal of molecules, the gap in r²SCAN+rVV10 was typically 35 to 45% narrower than by G₀W₀ in our tests."], "values": {"formation_energy_eV_per_atom": -0.077, "energy_above_hull_meV_per_atom": 199, "cohesive_energy_eV_per_atom": 5.02, "band_gap_eV": 3.13, "gap_is_direct": false, "least_direct_gap_eV": 3.15, "density_g_per_cm3": 1.57, "volume_Å3_per_atom": 9.89, "magnetic_order": "none", "covalent_groups_of_non_metals_per_formula_unit": {"C13H11Cl2N": 1}, "dimensions_of_bonding": 0, "is_polar": false, "nearest_neighbours_Å": {"C–H": 1.08, "C–N": 1.32, "C–C": 1.37, "C–Cl": 1.74}, "neighbours": {"C1 and C8": "1 N at 1.32 to 1.35 Å and 2 C at 1.41 to 1.50 Å", "C2, C9 and C10": "1 H at 1.08 Å and 2 C at 1.37 to 1.41 Å (C–C–C 119 to 121°)", "C3 and C7": "2 C at 1.37 to 1.41 Å (122° apart) and 1 Cl at 1.74 Å", "C4 and C5": "3 C at 1.38 to 1.50 Å", "C6, C11, C12 and C13": "2 H at 1.09 to 1.10 Å (105 to 107° apart) and 2 C at 1.50 to 1.52 Å (C–C–C 110 to 116°)", "H1, H2, H3, H4, H5, H6, H7, H8, H9, H10 and H11": "1 C at 1.08 to 1.10 Å", "N": "2 C at 1.32 and 1.35 Å (119° apart)", "Cl1 and Cl2": "1 C at 1.74 Å"}, "lowest_mixture_of_other_formulas": [{"formula": "C", "share_of_atoms": 0.426}, {"formula": "CH4", "space_group": "I-43m", "share_of_atoms": 0.278, "formation_energy_eV_per_atom": -0.258, "structure_is_from": "the Materials Project"}, {"formula": "NH4(HCl)3Cl", "space_group": "R3c", "share_of_atoms": 0.148, "formation_energy_eV_per_atom": -0.674, "structure_is_by_analogy": true}, {"formula": "NH4Cl", "space_group": "P-43m", "share_of_atoms": 0.148, "formation_energy_eV_per_atom": -0.706, "structure_is_from": "the Materials Project"}], "energy_above_that_mixture_meV_per_atom": 199}, "structure": {"cell": {"a": 8.191, "b": 8.727, "c": 9.064, "alpha": 108.55, "beta": 96.29, "gamma": 114.95}, "sites": [["C", "2i", 0.0161, 0.1656, 0.3763], ["C", "2i", 0.0204, 0.9753, 0.7743], ["C", "2i", 0.0695, 0.7225, 0.3825], ["C", "2i", 0.0928, 0.4441, 0.6711], ["C", "2i", 0.1134, 0.8711, 0.5299], ["C", "2i", 0.1457, 0.601, 0.8305], ["C", "2i", 0.1775, 0.1445, 0.8264], ["C", "2i", 0.2127, 0.4614, 0.5675], ["C", "2i", 0.2723, 0.0479, 0.588], ["C", "2i", 0.305, 0.1836, 0.7341], ["C", "2i", 0.3574, 0.7263, 0.8971], ["C", "2i", 0.3992, 0.633, 0.6186], ["C", "2i", 0.4359, 0.7946, 0.7723], ["H", "2i", 0.0788, 0.0539, 0.1556], ["H", "2i", 0.0772, 0.6811, 0.8144], ["H", "2i", 0.0895, 0.5456, 0.9167], ["H", "2i", 0.3692, 0.0763, 0.5158], ["H", "2i", 0.3714, 0.8734, 0.7452], ["H", "2i", 0.3897, 0.8425, 1.0096], ["H", "2i", 0.4127, 0.6715, 0.5151], ["H", "2i", 0.4267, 0.3196, 0.7786], ["H", "2i", 0.4227, 0.6495, 0.9274], ["H", "2i", 0.4128, 0.111, 0.1794], ["H", "2i", 0.5082, 0.5935, 0.636], ["N", "2i", 0.1739, 0.3297, 0.4253], ["Cl", "2i", 0.2187, 0.3172, 0.0107], ["Cl", "2i", 0.2261, 0.7543, 0.2661]], "relaxed_in": "r²SCAN+rVV10", "before_relaxation": {"source": "a measured one from the Crystallography Open Database", "space_group": "P-1", "cell": {"a": 8.405, "b": 9.045, "c": 9.096, "alpha": 108.6, "beta": 95.62, "gamma": 116.89}, "sites": [["C", "2i", 0.016, 0.1607, 0.376], ["C", "2i", 0.0197, 0.9786, 0.7731], ["C", "2i", 0.0683, 0.7286, 0.3856], ["C", "2i", 0.0903, 0.437, 0.6664], ["C", "2i", 0.1132, 0.8772, 0.5325], ["C", "2i", 0.1413, 0.5942, 0.8238], ["C", "2i", 0.1754, 0.1458, 0.8248], ["C", "2i", 0.2112, 0.4563, 0.5647], ["C", "2i", 0.2716, 0.0529, 0.5904], ["C", "2i", 0.3037, 0.1857, 0.7345], ["C", "2i", 0.3506, 0.7278, 0.8884], ["C", "2i", 0.3952, 0.6294, 0.6138], ["C", "2i", 0.4267, 0.7888, 0.7621], ["H", "2i", 0.0645, 0.0443, 0.1633], ["H", "2i", 0.0771, 0.6586, 0.8065], ["H", "2i", 0.0977, 0.5469, 0.9053], ["H", "2i", 0.3572, 0.0791, 0.5284], ["H", "2i", 0.3651, 0.849, 0.7295], ["H", "2i", 0.377, 0.8348, 0.9847], ["H", "2i", 0.4051, 0.6654, 0.5216], ["H", "2i", 0.4112, 0.3034, 0.7731], ["H", "2i", 0.4135, 0.6693, 0.9223], ["H", "2i", 0.4383, 0.1215, 0.1914], ["H", "2i", 0.4963, 0.6044, 0.635], ["N", "2i", 0.1747, 0.3252, 0.4241], ["Cl", "2i", 0.2186, 0.3168, 0.0087], ["Cl", "2i", 0.2262, 0.7632, 0.2713]]}}, "measured": ["Measured at 123 K: a = 8.405 Å, b = 9.045 Å, c = 9.096 Å, α = 108.60°, β = 95.62° and γ = 116.89° (Elsinghorst et al., Acta Crystallographica E, 2007; COD 2212929). The relaxed volume is 4.6% smaller. In the measured cell, the relaxed fractional coordinates put every atom but H within 0.11 Å of its measured place, and every H within 0.24 Å. A measured place of H is often rough, above all where it was found with X-rays, which hardly see H and put it too near the atom that it is bonded to."], "notes_on_the_results": {"notes": ["DFT reaches this structure both by itself and after a learned potential has taken the relaxation's first steps. No distortion of lower symmetry was looked for, except any that an order of spins or orbitals brings, so the crystal may be unstable against one.", "The strongest bonds, judged by their lengths, form separate C₁₃H₁₁NCl₂ groups, and the shortest contact between those is H–H at 2.27 Å. Between atoms other than H it is C–C at 3.37 Å.", "No moments survive from a start with parallel spins.", "The band gap is indirect, from Γ to the zone-boundary point k = (0.5, 0, −0.5). The least direct gap lies at the zone-boundary point k = (0.5, 0, 0). Here k is in the reciprocal axes of the conventional cell."]}, "run_times": {"relaxation_and_ground_state": ["The learned potential PET-MAD, first guess at the structure, which DFT may not use (54 atoms): 37 s on 4 vCPUs (AMD EPYC).", "r²SCAN+rVV10 single point, 2 runs (54 atoms, 3×3×3 k-mesh, spin-polarised): 15 to 17 s each on 16 vCPUs (AMD EPYC).", "r²SCAN+rVV10 relaxation, 4 runs (54 atoms): from 12 s (3×3×3 k-mesh, 2 steps) to 39 s (3×3×3 k-mesh, 14 steps) on 16 vCPUs (AMD EPYC), summing to 92 s.", "r²SCAN+rVV10 single point with band energies, 2 runs (54 atoms, 3×3×3 k-mesh): 13 s (bands at 52 k-points) and 21 s (bands at 107 k-points) on 16 vCPUs (AMD EPYC).", "Together these used 45 vCPU-minutes."]}}